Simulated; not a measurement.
{"property": "hyperfine couplings of a paramagnetic defect, as ESR and ENDOR would see them", "host": "silicon", "formula": "Si", "defect": "C on a site of Si next to an interstitial H", "symbol": "C_Si–H_i", "charge": 0, "spin_S": "1/2", "method": "Every coupling is calculated by DFT, and not measured, in the plane-wave PAW program VASP 6.6.1 (a patched build), with the tensors as in Szász, Hornos, Marsman and Gali (Phys. Rev. B 88, 075202). Each is under its method's name: the screened hybrid HSE06; DD-PBE0, an unscreened hybrid with a share of 1/ε∞ = 0.089 of exact exchange (with ε∞ from HSE06 in our DFT code); the meta-GGA r²SCAN; or the GGA PBEsol. With less exact exchange a trapped carrier tends to spread further. The cell has 216 sites, on r²SCAN's lattice from our DFT code, with the Γ point alone, a cutoff of 400 eV and the PAW files C, H and Si_GW. The starting structure and the spin came from an earlier search over sites, shapes and spins, in r²SCAN and HSE06 in our DFT code. HSE06 relaxed it at that spin, aiming at forces under 0.05 eV/Å. Each method was then made self-consistent at that one structure and spin, from HSE06's orbitals. To show the one k-point's error, which is probably smaller in the hybrids, PBEsol was also run on a 2×2×2 Monkhorst–Pack mesh. The contact term includes VASP's perturbative term for the core's polarisation at C, which VASP finds with a GGA's potential in every method. It leaves out the frozen core's polarisation at Si. The calculation is scalar-relativistic, with no spin–orbit coupling, and so has no g shift and no orbital term. It has no vibrations either. Nuclear spins, moments and abundances are from EasySpin's table, after Stone (IAEA INDC(NDS)-0658 and 0650).", "lab_check": "For nuclei other than transition-metal guests' own, the method passed its check against 73 measured couplings of 45 centres: HSE06's median error in a coupling's size was 7%, with 65 within 30%. DD-PBE0's was 7%, r²SCAN's 10% and PBEsol's 19%. HSE06's median error in 16 measured quadrupole couplings' sizes was 8%, and 58 of 71 centres had the point group of their source's model. Signs weren't checked, and many of the measured values were read from abstracts or from others' tables. Another 8 measured centres have no finished calculation.", "known_error": "In tests in HSE06 on a few centres, the largest coupling of the atom with the most spin changed by up to 7% in a cell twice as large (5 centres, in SiC, AlN, Si₃N₄ and HfO₂), by up to 3% with a higher cutoff and finer grids (9 centres), and by under 1% when relaxed further (10). In the first two of those tests, weaker couplings changed by up to 11% and 6%. All of those were at the Γ point. For five more centres in smaller cells of InGaZnO₄, In₂O₃ and ZnO, three of them at a mean-value point, the higher cutoff and finer grids changed none by over 4%. In narrower gaps the spin reaches further, and the errors are larger: for Se⁺ in Si, in PBEsol, 512 sites on a mesh changed the nearest Si's coupling by about 20%, and a weaker one by over a factor of two. Each PAW file was tested on a few small radicals or free ions, against all-electron X2C in PySCF in the same functional, with the coupling's operator by our own code. Each isotope below has VASP's error in a for the worst test with s-like spin, and for the worst with pure p or d spin, whose a comes from polarisation alone, where there was such a test. Those errors are percentages of the all-electron HSE06 value, and a positive one lies on the side away from zero. With p or d spin, much of r²SCAN's and PBEsol's difference from HSE06 in a is this error in the core's treatment, so b and the atoms' spins compare the functionals more fairly. The field gradients weren't tested in that way. Quadrupole couplings of B, Zn, Ga, Ge and In may be somewhat off. Searching 61 defects again, with three times the random moves, found a lower state at 7 of their 183 stable charges (4%).", "definitions": "Couplings are for H = S·A·I, with the state's whole spin S, and include the sign of the isotope's magnetic moment. The isotropic part a is the contact term. The axial part b is half of the dipolar principal value of largest size, so an axial tensor has a + 2b along its axis and a − b across it. At g = 2, 28.0 MHz splits a line by 1 mT. Vzz is the electric field gradient's principal value of largest size, and η is |Vxx − Vyy|/|Vzz|. In the methods other than HSE06, b and Vzz are from the principal values whose axes lie nearest to HSE06's. An atom's spin is the net spin, in electrons, of all the space that is nearer to it than to any other atom, so a vacancy's is shared among its neighbours. The parts by angular momentum are those within its PAW sphere, which misses much of a diffuse orbital and can take in some of a neighbour's. Places are in Å from the defect's middle. They and the axes are in the Cartesian frame of the primitive cell below. A small v is a vacancy.", "structure_in_HSE06": {"in_words": "One C lies 0.44 Å from a 4-fold site of Si, with 1 H at 1.12 Å and 3 Si at 1.97 Å. One H lies between the sites, with 1 C at 1.12 Å and 4 Si at 2.14 to 2.45 Å. Those two atoms are 1.12 Å apart.", "atoms_as_element_x_y_z_spin": ["C -0.32 0.32 0.32 0.06", "H 0.32 -0.32 -0.32 0.13", "Si 1.02 1.34 1.34 0.01", "Si -1.34 -1.02 1.34 0.01", "Si -1.34 1.34 -1.02 0.01", "Si 1.56 -1.56 -1.56 0.44"]}, "spin_on_all_atoms_by_element": {"HSE06": {"C": 0.06, "H": 0.13, "Si": 0.81}, "DD-PBE0": {"C": 0.06, "H": 0.12, "Si": 0.82}, "r²SCAN": {"C": 0.07, "H": 0.12, "Si": 0.81}, "PBEsol": {"C": 0.05, "H": 0.1, "Si": 0.85}, "PBEsol on the mesh": {"C": 0.06, "H": 0.11, "Si": 0.83}}, "isotopes": {"¹³C": {"I": "1/2", "γ/2π_MHz/T": 10.708, "natural_abundance_percent": 1.07, "tests_on_radicals": {"with s-like spin": {"all_electron_a_in_HSE06_MHz": 288, "VASP's_error_percent": {"HSE06": 1, "r²SCAN": 9, "PBEsol": 5}}, "with pure p spin": {"all_electron_a_in_HSE06_MHz": 83.2, "VASP's_error_percent": {"HSE06": 5, "r²SCAN": 40, "PBEsol": 19}}, "VASP's_error_in_b_in_HSE06_percent": 3}}, "¹H": {"I": "1/2", "γ/2π_MHz/T": 42.577, "natural_abundance_percent": 99.9885, "tests_on_radicals": {"with s-like spin": {"all_electron_a_in_HSE06_MHz": 1440, "VASP's_error_percent": {"HSE06": 0, "r²SCAN": 1, "PBEsol": 0}}}}, "²⁹Si": {"I": "1/2", "γ/2π_MHz/T": -8.465, "natural_abundance_percent": 4.6832, "tests_on_radicals": {"with s-like spin": {"all_electron_a_in_HSE06_MHz": -416, "VASP's_error_percent": {"HSE06": 1, "r²SCAN": -5, "PBEsol": 2}}, "with pure p spin": {"all_electron_a_in_HSE06_MHz": -145, "VASP's_error_percent": {"HSE06": 3, "r²SCAN": -15, "PBEsol": 8}}, "VASP's_error_in_b_in_HSE06_percent": -1}}}, "about_the_shells": "No symmetry was imposed on the runs. The approximate point group has those of the crystal's operations that keep the nearby atoms within 0.07 Å (0.2 Å in a flexible network, if its bonds match), and the main spins and their couplings within 15%, in HSE06 or on a mesh if one was run. Spins and tensors are averaged over it, since the supercell and its k-point often have less symmetry than the defect. Where they split like nuclei by more than that, the group found is too low. A shell is the nuclei of one element that lie about as far from the defect's middle and whose principal values match within about 5% of the largest, by symmetry or by chance. Its values are their mean, and its place, neighbours and axis are those of one of them. Only the defect's own atoms, those with the most spin and the most strongly coupled are given, and none that lies nearly as close to the defect's image in the next cell. The values are for one frozen structure, whose spin can be gathered on fewer atoms than ESR finds. A real centre that hops or tunnels between like distortions shows their average, and one on another of the host's sites may differ.", "approximate_point_group": "C3v", "shells": [{"nucleus": "¹³C", "count": 1, "role": "the defect's own", "place_Å": "-0.32 0.32 0.32", "from_the_nearest_atom_with_the_most_spin_Å": 3.26, "neighbours": "1 H at 1.12 Å and 3 Si at 1.97 Å", "spin_on_each_atom": {"HSE06": 0.063, "DD-PBE0": 0.057, "r²SCAN": 0.065, "PBEsol": 0.049, "PBEsol on the mesh": 0.056}, "spin_in_its_sphere_in_HSE06": {"s": 0.012, "p": 0.037}, "isotropic_a_MHz": {"HSE06": 83.4, "DD-PBE0": 81.8, "r²SCAN": 89.0, "PBEsol": 81.3, "PBEsol on the mesh": 72.5}, "core's_part_of_a_in_HSE06_MHz": -5.9, "axial_b_MHz": {"HSE06": 6.68, "DD-PBE0": 5.9, "r²SCAN": 6.72, "PBEsol": 4.43, "PBEsol on the mesh": 5.89}, "principal_values_in_HSE06_MHz": [96.8, 76.8, 76.8], "axis_of_b_in_HSE06": "0.58 -0.58 -0.58"}, {"nucleus": "¹H", "count": 1, "role": "the defect's own", "place_Å": "0.32 -0.32 -0.32", "from_the_nearest_atom_with_the_most_spin_Å": 2.14, "neighbours": "1 C at 1.12 Å", "spin_on_each_atom": {"HSE06": 0.129, "DD-PBE0": 0.12, "r²SCAN": 0.124, "PBEsol": 0.104, "PBEsol on the mesh": 0.112}, "spin_in_its_sphere_in_HSE06": {"s": -0.006, "p": 0.009}, "isotropic_a_MHz": {"HSE06": -27.5, "DD-PBE0": -20.1, "r²SCAN": -28.9, "PBEsol": -10.9, "PBEsol on the mesh": -10.8}, "axial_b_MHz": {"HSE06": 17.5, "DD-PBE0": 15.7, "r²SCAN": 17.9, "PBEsol": 12.7, "PBEsol on the mesh": 14.4}, "principal_values_in_HSE06_MHz": [-45.1, -45.1, 7.51], "axis_of_b_in_HSE06": "0.58 -0.58 -0.58"}, {"nucleus": "²⁹Si", "count": 1, "role": "the one with the most spin in HSE06", "place_Å": "1.56 -1.56 -1.56", "neighbours": "1 H at 2.14 Å and 3 Si at 2.31 Å", "spin_on_each_atom": {"HSE06": 0.444, "DD-PBE0": 0.405, "r²SCAN": 0.43, "PBEsol": 0.334, "PBEsol on the mesh": 0.368}, "spin_in_its_sphere_in_HSE06": {"s": 0.017, "p": 0.195, "d": -0.001}, "isotropic_a_MHz": {"HSE06": -119, "DD-PBE0": -92.4, "r²SCAN": -150, "PBEsol": -76.4, "PBEsol on the mesh": -88.4}, "axial_b_MHz": {"HSE06": -62.2, "DD-PBE0": -57.5, "r²SCAN": -60.9, "PBEsol": -47.5, "PBEsol on the mesh": -52.3}, "principal_values_in_HSE06_MHz": [-244, -57.0, -57.0], "axis_of_b_in_HSE06": "0.58 -0.58 -0.58"}, {"nucleus": "²⁹Si", "count": 3, "place_Å": "1.31 -4.06 -4.06", "from_the_nearest_atom_with_the_most_spin_Å": 3.55, "neighbours": "4 Si at 2.34 to 2.36 Å", "spin_on_each_atom": {"HSE06": 0.032, "DD-PBE0": 0.032, "r²SCAN": 0.031, "PBEsol": 0.032, "PBEsol on the mesh": 0.033}, "spin_in_its_sphere_in_HSE06": {"s": 0.004, "p": 0.007, "d": 0.002}, "isotropic_a_MHz": {"HSE06": -35.2, "DD-PBE0": -32.8, "r²SCAN": -35.6, "PBEsol": -28.8, "PBEsol on the mesh": -27.8}, "axial_b_MHz": {"HSE06": -3.01, "DD-PBE0": -2.95, "r²SCAN": -3.06, "PBEsol": -2.84, "PBEsol on the mesh": -2.9}, "principal_values_in_HSE06_MHz": [-41.3, -33.1, -31.3], "axis_of_b_in_HSE06": "0.71 -0.50 -0.50"}, {"nucleus": "²⁹Si", "count": 3, "place_Å": "-0.07 -5.41 -5.41", "from_the_nearest_atom_with_the_most_spin_Å": 5.68, "neighbours": "4 Si at 2.35 to 2.36 Å", "spin_on_each_atom": {"HSE06": 0.021, "DD-PBE0": 0.021, "r²SCAN": 0.022, "PBEsol": 0.021, "PBEsol on the mesh": 0.022}, "spin_in_its_sphere_in_HSE06": {"s": 0.003, "p": 0.007}, "isotropic_a_MHz": {"HSE06": -24.3, "DD-PBE0": -24.7, "r²SCAN": -25.5, "PBEsol": -25.3, "PBEsol on the mesh": -25.2}, "axial_b_MHz": {"HSE06": -2.31, "DD-PBE0": -2.3, "r²SCAN": -2.36, "PBEsol": -2.16, "PBEsol on the mesh": -2.38}, "principal_values_in_HSE06_MHz": [-28.9, -22.2, -21.7], "axis_of_b_in_HSE06": "0.61 0.56 0.56"}, {"nucleus": "²⁹Si", "count": 3, "place_Å": "-0.07 -2.72 -2.72", "from_the_nearest_atom_with_the_most_spin_Å": 2.31, "neighbours": "4 Si at 2.31 to 2.35 Å", "spin_on_each_atom": {"HSE06": 0.017, "DD-PBE0": 0.019, "r²SCAN": 0.013, "PBEsol": 0.021, "PBEsol on the mesh": 0.023}, "spin_in_its_sphere_in_HSE06": {"s": -0.002, "p": -0.006, "d": 0.006}, "isotropic_a_MHz": {"HSE06": 14.7, "DD-PBE0": 11.9, "r²SCAN": 11.8, "PBEsol": 8.38, "PBEsol on the mesh": 8.93}, "axial_b_MHz": {"HSE06": 0.91, "DD-PBE0": 0.93, "r²SCAN": 1.06, "PBEsol": 0.91, "PBEsol on the mesh": 0.94}, "principal_values_in_HSE06_MHz": [16.6, 14.1, 13.5], "axis_of_b_in_HSE06": "0.96 0.20 0.20"}, {"nucleus": "²⁹Si", "count": 6, "place_Å": "3.99 -1.29 1.42", "from_the_nearest_atom_with_the_most_spin_Å": 3.86, "neighbours": "4 Si at 2.35 to 2.37 Å", "spin_on_each_atom": {"HSE06": 0.006, "DD-PBE0": 0.006, "r²SCAN": 0.007, "PBEsol": 0.007, "PBEsol on the mesh": 0.007}, "spin_in_its_sphere_in_HSE06": {"s": 0.001, "p": 0.002}, "isotropic_a_MHz": {"HSE06": -7.54, "DD-PBE0": -7.29, "r²SCAN": -8.25, "PBEsol": -6.52, "PBEsol on the mesh": -7.68}, "axial_b_MHz": {"HSE06": -0.6, "DD-PBE0": -0.62, "r²SCAN": -0.71, "PBEsol": -0.62, "PBEsol on the mesh": -0.65}, "principal_values_in_HSE06_MHz": [-8.73, -7.09, -6.78], "axis_of_b_in_HSE06": "0.78 0.61 0.15"}], "agreement_between_methods": {"about": "Each is against HSE06. The overlap is 1 − Σ|s − s′|/Σ(|s| + |s′|) over all atoms, and is 1 where their spins are the same. The counts and the mean are over the shells above that have a principal value of 5 MHz or more in HSE06, and the mean is of the changes' sizes, in the principal value whose axis lies nearest to that of HSE06's largest.", "DD-PBE0": {"overlap_of_the_atoms'_spins": 0.95, "shells_with_the_same_sign_of_a": "7 of 7", "same_strongest_shell": true, "mean_change_in_the_largest_principal_value_percent": 9}, "r²SCAN": {"overlap_of_the_atoms'_spins": 0.96, "shells_with_the_same_sign_of_a": "7 of 7", "same_strongest_shell": true, "mean_change_in_the_largest_principal_value_percent": 8}, "PBEsol": {"overlap_of_the_atoms'_spins": 0.85, "shells_with_the_same_sign_of_a": "7 of 7", "same_strongest_shell": true, "mean_change_in_the_largest_principal_value_percent": 22}}, "host_crystal": {"space_group": "Fd-3m", "primitive_cell_Å": ["0.0000 2.7221 -2.7221", "-2.7221 -2.7221 0.0000", "0.0000 2.7221 2.7221"], "supercell_matrix": [[-3, -6, -3], [-3, 0, 3], [-3, 0, -3]], "nearest_image_Å": 16.3}, "run_times": ["a rough start in PBEsol or PBEsol+U, an HSE06 relaxation, and the couplings in HSE06 and then in the three other methods, and in PBEsol on a mesh, in VASP (217 atoms): 3,506 s on 32 vCPUs (Intel Xeon)."]}